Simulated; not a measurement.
{"formula": "LiAgPdF5", "space_group": "C2/c", "property": "electric field gradients and quadrupole couplings", "method": {"name": "r²SCAN", "program": "dft", "known_error": "In our tests on 74 crystals, none a known magnet or with a U, 83 quadrupole couplings lay typically 10% from the measured ones, but small ones can be far off, and in four salts with nearly degenerate d orbitals Fe's Mössbauer splittings were mostly 1.6 to 3 times too large."}, "notes": ["The gradients are for atoms at rest. Vzz is the tensor's principal value of largest size. A coupling is the size of eQVzz/h, for the isotope's tabulated quadrupole moment Q (Stone, IAEA, INDC(NDS)-0833, 2021). A site's number counts its element's sites in the structure's order.", "The gradients are those of the magnetic state, whose order, uneven filling of the orbitals or slight distortion can give a site a gradient or an asymmetry that the structure's symmetry forbids. Where it makes a site's atoms differ, the largest is given. An NQR line leaves out the hyperfine field of that order, which would split it.", "The remaining notes are on the crystal's structure and ground state.", "r²SCAN can choose the wrong magnetic order, or give one to a crystal that really has none."], "caution": "Some of these results are doubtful; see the notes after them.", "structure": {"cell": {"a": 6.941, "b": 8.996, "c": 7.975, "beta": 114.81}, "sites": [["Li", "4e", 0, 0.0573, 0.25], ["Ag", "4e", 0, 0.4175, 0.25], ["Pd", "4c", 0.25, 0.25, 0], ["F", "4e", 0, 0.674, 0.25], ["F", "8f", 0.0386, 0.1959, 0.0922], ["F", "8f", 0.2431, 0.0513, 0.8933]], "relaxed_in": "r²SCAN", "starting_structure": "a calculated one from the Alexandria database"}, "values": {"sites": {"Li": {"Vzz_1e21_V_per_m2": 0.044, "asymmetry": 0.95, "Vzz_axis": "at 48° to its shortest bond (to F)", "isotope": "7Li", "quadrupole_coupling_size_MHz": 0.042, "highest_NQR_line_MHz": 0.024}, "Ag": {"Vzz_1e21_V_per_m2": 9.85, "asymmetry": 0.34}, "Pd": {"Vzz_1e21_V_per_m2": null}, "F1": {"Vzz_1e21_V_per_m2": 14.5, "asymmetry": 0.62}, "F2": {"Vzz_1e21_V_per_m2": 16.1, "asymmetry": 0.24}, "F3": {"Vzz_1e21_V_per_m2": 15.1, "asymmetry": 0.12}}}, "ground_state": {"method": "r²SCAN", "program": "dft", "energy_above_hull_meV_per_atom": 28, "magnetic_order": "antiferromagnetic"}, "notes_on_the_results": {"notes": ["In 10²¹ V/m², Vzz comes out as −17.7 (asymmetry 0.03) at Pd. That isn't given as a value, since it's what is left of large parts that cancel, on which our codes have disagreed.", "Where the asymmetry is near 1, Vzz's sign and axis say little.", "The remaining notes are on the crystal's structure and ground state.", "Without a U, the gap in r²SCAN of a compound with moments on an open d shell can be several times too narrow."]}, "run_times": {"this_property": ["r²SCAN single point with electric field gradients (16 atoms, 180 k-points, spin-polarised): 54 s on 16 vCPUs (Intel Xeon)."]}}